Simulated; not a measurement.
{"formula": "Sr3GeO", "space_group": "Pnma", "property": "Bader charges", "method": {"name": "r²SCAN+rVV10, with Bader's analysis of the density", "program": "our DFT code", "known_error": "In our tests on over 100 crystals, our DFT code's and VASP's mean charges of an element differed by 0.01 e in the median, and by about 0.3 e at most, in perchlorates, where our DFT code's match a calculation with all the electrons."}, "notes": ["A Bader charge is not an oxidation state: in a salt it's usually smaller, and in an alloy it also counts how the atoms share the space.", "Our own script averages the atoms' charges, and gives any maximum of the density on a bond between two like atoms of a non-metal or metalloid to those atoms."], "caution": "The crystal's structure or ground state is in some doubt; see the notes after the results.", "values": {"mean_charges_e": {"Sr": 1.34, "Ge": -2.46, "O": -1.55}, "mean_basin_volumes_Å3": {"Sr": 20.2, "Ge": 50.1, "O": 16.4}}, "structure": {"cell": {"a": 7.109, "b": 10.06, "c": 7.109}, "sites": [["Sr", "4c", 0.0073, 0.25, 0.0575], ["Sr", "8d", 0.2234, 0.0297, 0.7231], ["Ge", "4c", 0.4805, 0.25, -0.0046], ["O", "4a", 0, 0, 0]], "relaxed_in": "r²SCAN+rVV10", "starting_structure": "a measured one from the Crystallography Open Database"}, "ground_state": {"method": "r²SCAN+rVV10", "program": "our DFT code", "energy_above_hull_meV_per_atom": 0, "magnetic_order": "none"}, "notes_on_the_results": {"notes": ["The remaining notes are on the crystal's structure and ground state.", "At its size, the gap in r²SCAN+rVV10 is typically 20 to 40% too narrow, by our tests, and can be under half the real one."]}, "run_times": {"this_property": ["Our DFT code, r²SCAN+rVV10 single point with Bader charges (20 atoms, 72 k-points): 11 s on 16 vCPUs (AMD EPYC)."]}}